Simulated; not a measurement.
{"formula": "V2Ru2SbAs", "space_group": "Pm", "property": "Mössbauer parameters", "of": {"nucleus": "121Sb"}, "method": {"name": "r²SCAN", "program": "dft", "known_error": "In our tests its isomer shifts missed 16 measured ones by 0.5 mm/s on average, and its quadrupole couplings missed 83 measured ones of various elements, three of them Sb's, by 10% in the median."}, "notes": ["The parameters are for atoms at rest. Velocities are for the γ ray of 37.13 keV. The coupling is eQVzz, for the ground level's tabulated quadrupole moment Q of −543 mb (Stone, IAEA, INDC(NDS)-0833, 2021). A site's number counts its element's sites in the structure's order.", "The isomer shift is against InSb, from the density at the nucleus by a straight line that is fitted to the measured shifts of 16 sites. In our tests that line put InSb itself at +0.47 mm/s, and not at zero. How well it ranks similar crystals hasn't been tested.", "Spin–orbit coupling is left out, which can move the gradients at and beside Sb. In our tests it moved some heavy elements' by next to nothing, and Bi's in Bi₂Se₃ by over half.", "Where the asymmetry is near 1, the signs and Vzz's axis say little."], "caution": "The crystal's structure or ground state is in some doubt; see the notes after the results.", "values": {"sites": {"Sb1": {"isomer_shift_mm_per_s": 2.79, "quadrupole_coupling_mm_per_s": -0.83, "Vzz_1e21_V_per_m2": 1.9, "asymmetry": 0.48, "Vzz_axis": "at 86° to its shortest bond (to Ru)"}, "Sb2": {"isomer_shift_mm_per_s": 2.86, "quadrupole_coupling_mm_per_s": 0.81, "Vzz_1e21_V_per_m2": -1.84, "asymmetry": 0.87, "Vzz_axis": "towards a neighbouring Ru"}, "Sb3": {"isomer_shift_mm_per_s": 2.86, "quadrupole_coupling_mm_per_s": 0.68, "Vzz_1e21_V_per_m2": -1.55, "asymmetry": 0.42, "Vzz_axis": "at 15° to its shortest bond (to Ru)"}, "Sb4": {"isomer_shift_mm_per_s": 2.74, "quadrupole_coupling_mm_per_s": -1.05, "Vzz_1e21_V_per_m2": 2.41, "asymmetry": 0.7, "Vzz_axis": "towards a neighbouring Ru"}}, "mean_isomer_shift_mm_per_s": 2.81}, "structure": {"cell": {"a": 10.185, "b": 4.15, "c": 10.217, "beta": 109.51}, "sites": [["V", "1a", 0, 0, 0], ["V", "1a", 0.242, 0, 0.7532], ["V", "1a", 0.4926, 0, 0.5073], ["V", "1a", 0.7467, 0, 0.2662], ["V", "1b", 0.1206, 0.5, 0.3916], ["V", "1b", 0.3717, 0.5, 0.1315], ["V", "1b", 0.6155, 0.5, 0.877], ["V", "1b", 0.8737, 0.5, 0.6303], ["Ru", "1a", 0.0005, 0, 0.7535], ["Ru", "1a", 0.2406, 0, 0.512], ["Ru", "1a", 0.5038, 0, 0.2649], ["Ru", "1a", 0.7448, 0, 0.0053], ["Ru", "1b", 0.1241, 0.5, 0.1209], ["Ru", "1b", 0.3632, 0.5, 0.8738], ["Ru", "1b", 0.6103, 0.5, 0.6243], ["Ru", "1b", 0.8724, 0.5, 0.393], ["Sb", "1a", 0.2458, 0, 0.2593], ["Sb", "1a", 0.4936, 0, 0.0074], ["Sb", "1a", 0.7453, 0, 0.7536], ["Sb", "1b", 0.8743, 0.5, 0.1364], ["As", "1a", 0.9943, 0, 0.5075], ["As", "1b", 0.1194, 0.5, 0.8762], ["As", "1b", 0.3671, 0.5, 0.6304], ["As", "1b", 0.6212, 0.5, 0.3842]], "relaxed_in": "r²SCAN", "starting_structure": "a calculated one from the Open Quantum Materials Database"}, "ground_state": {"method": "r²SCAN", "program": "dft", "energy_above_hull_meV_per_atom": 42, "magnetic_order": "none"}, "notes_on_the_results": {"notes": ["By Löwdin's projections, Sb1's valence shell holds 1.50 s and 3.60 p electrons, of which the p orbital along the axis of Vzz holds 1.20 electrons, and the two across it 1.20 each on average; Sb2's valence shell holds 1.50 s and 3.60 p electrons, of which the p orbital along the axis of Vzz holds 1.20 electrons, and the two across it 1.20 each on average; Sb4's valence shell holds 1.51 s and 3.60 p electrons, of which the p orbital along the axis of Vzz holds 1.20 electrons, and the two across it 1.20 each on average. These counts move charge from anions to cations, so they compare only between sites with like neighbours, and to about 0.03 electron. In our tests an imbalance of under 0.2 electron followed the gradient poorly. In a few test crystals an s electron was worth about −19 mm/s of shift, and a p electron +1.", "The remaining notes are on the crystal's structure and ground state.", "In r²SCAN, a gap as narrow as this crystal's is often half the real one, or less."]}, "run_times": {"this_property": ["r²SCAN single point with electric field gradients (24 atoms, 100 k-points): 88 s on 16 vCPUs (Intel Xeon).", "r²SCAN single point (24 atoms, 100 k-points): 66 s on 16 vCPUs (Intel Xeon).", "Together these used 41 vCPU-minutes."]}}